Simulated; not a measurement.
{"step": "CH3CCH2* → CH2CCH2* + H*", "face": "δ-Ni₂Si(100)", "about": "Part of a network of reactions for the thermal atomic layer deposition of Ni2Si on itself. The slab was cut from the crystal at rev-vdW-DF2's lattice (a = 5.016, b = 3.715, c = 7.040 Å), and is 6.9 Å thick, with its lowest 44% of atoms held and Ni outermost. In rev-vdW-DF2 it had the lowest surface energy, by only 1 to 3%, of 57 endings of 9 low-index faces that aren't polar, each in its smallest cell, at chemical potentials midway between those of the film's equilibria with its two neighbouring solids. In rev-vdW-DF2's tests of this slab with Cl, CO and an adatom, a finer k-mesh than the energies' moved an energy of adsorption by up to 0.007 eV (0.5%), a wider cell (where the site was the same) by 0.009 eV (0.7%), and more held layers by 0.07 eV (5.0%), where the percentages are of those energies' mean size. The film is taken to be this form of the crystal, though it may grow in another, or be amorphous.", "method": "Plane-wave PAW DFT in our DFT code. rev-vdW-DF2 made the structures and vibrations, from starts that learned potentials proposed, and r²SCAN+rVV10, optB88-vdW and RPBE are single points on those structures. optB88-vdW is close kin to rev-vdW-DF2, so their agreement shows little, and RPBE has no dispersion, so it binds large fragments too weakly. A star marks what is adsorbed. Each fragment is alone in its cell on a clean face, where a film that grows is crowded and rough. Energies are electronic, with no zero-point energy unless they say so. The slab is Ni48Si24, with its lowest 32 atoms held, in a cell of 1.05 nm² by 22.5 Å, with a dipole correction. Its k-mesh is 2×2 shifted for structures and 3×3 for energies, which are extrapolated from a Gaussian smearing of 0.2 eV. Each energy had a search for lower electronic states. rev-vdW-DF2's also tested for a magnet, and the other methods have spin only where it found one. Wavenumbers are with the slab held still, so by the reduced mass the stretch of a bond to one of its atoms is too low, by up to about half where that atom is much the lighter. Reactants and products are each at their lowest found, and apart, from runs that aren't among those timed here. Atoms count as bonded within 1.22 times the sum of their covalent radii plus 0.1 Å, and hollows of different stacking aren't told apart.", "search": "The learned potential PET-MAD began 18 scans and 40 guesses with the bonds half made, and refined the lowest, which it also tried at 24 other places. Another learned potential climbed from 32 copies of the lowest tops. DFT tried 4 of the lowest paths, and a lower one may exist. Moves between sites and conformers are taken to be faster than the step. One calculator jumped between all these structures, which is the likely cause of any warning on its trajectory's energy.", "known_errors": ["Against 15 barriers of small molecules on Ru, Rh, Ir and NiAl, derived from measurements (three are those of functionals that match molecular beams, one of them RPBE), the mean absolute error was 0.41 eV (46% of the mean size) in rev-vdW-DF2, 0.50 (55%) in r²SCAN+rVV10, 0.35 (39%) in optB88-vdW and 0.16 (18%) in RPBE. On average rev-vdW-DF2 put the 7 from the gas 0.56 eV (77%) too low, the 5 splittings on the surface 0.29 eV (31%) too low and the 3 recombinations 0.28 eV (22%) too high. In rev-vdW-DF2, 29 differences between them of over 0.2 eV (0.87 on average) were 58% off, and 86% had the right sign. So rev-vdW-DF2 missed our pass mark (0.2 eV and 25%, with differences under 50% off and 85% right in sign). RPBE met it. Trends between faces are barely tested. No measured case had a halogen, a precursor or a large ligand, or was on Mo or a silicide.", "A random 162 steps were searched again on PET-MAD alone, about three times as hard and from another seed. In rev-vdW-DF2 its top was over 0.1 eV lower (about 14% of a typical barrier) in 24, and that much higher in 11. Only 10 of the lower ones were converged saddles that lead to the products, and those were at most 0.5 eV lower.", "As a test of the program alone, VASP made r²SCAN+rVV10 single points on the same structures for 1099 steps of smaller fragments without spin. Its barriers differed from our DFT code's by a mean 0.004 eV (0.6% of their mean size), and by at most 0.03."], "outcome": "The top is a saddle that was converged on DFT's forces, with a negative curvature along its mode. DFT relaxations from its two sides gave the structures before and after it. Those could stop at 0.05 eV/Å, so either may be a shelf and no true minimum.", "top_above_the_reactants_eV": {"rev-vdW-DF2": 0.87, "r²SCAN+rVV10": 0.88, "optB88-vdW": 0.94, "RPBE": 0.98, "range": "0.11 eV, 12% of their mean size (0.07 eV without RPBE)"}, "reaction_energy_eV": {"rev-vdW-DF2": 0.36, "r²SCAN+rVV10": 0.37, "optB88-vdW": 0.49, "RPBE": 0.43, "range": "0.13 eV, 32% of their mean size (0.13 eV without RPBE)", "signs": "agree"}, "rates": {"about": "By transition-state theory, at kT/h over the highest in free energy of the top and the two sides, with no tunnelling, diffusion or count of equivalent paths. Where two fragments meet, a constant is per site, and is to be multiplied by both coverages. The adsorbate's atoms vibrate harmonically on a rigid slab, with imaginary modes and those under 50 cm⁻¹ raised to that, which understates the entropy of what is loosely bound.", "°C": [200, 300, 400], "forward": {"rev-vdW-DF2_zero_point_change_to_the_top_eV": -0.15, "rev-vdW-DF2_prefactor_over_the_top_at_300_°C_per_s": "4.0e+12", "log10_rate_constant_per_s": {"rev-vdW-DF2": [4.8, 6.2, 7.2], "r²SCAN+rVV10": [4.7, 6.1, 7.1], "optB88-vdW": [4.0, 5.6, 6.7], "RPBE": [3.6, 5.2, 6.4], "range": [1.2, 1.0, 0.8], "range_without_RPBE": [0.8, 0.6, 0.5]}}, "backward": {"rev-vdW-DF2_zero_point_change_to_the_top_eV": 0.02, "rev-vdW-DF2_prefactor_over_the_top_at_300_°C_per_s": "4.6e+12", "log10_rate_constant_per_s": {"rev-vdW-DF2": [7.0, 8.0, 8.7], "r²SCAN+rVV10": [7.0, 8.0, 8.7], "optB88-vdW": [7.6, 8.5, 9.1], "RPBE": [6.5, 7.6, 8.4], "range": [1.1, 0.9, 0.7], "range_without_RPBE": [0.6, 0.5, 0.4]}}}, "in_rev-vdW-DF2": {"apart": {"CH3CCH2*": "C to 1 Ni; C to 1 Ni and 1 Si", "CH2CCH2*": "C to 1 Ni (×2); C to 2 Ni", "H*": "H to 2 Ni"}, "along_the_path": {"before": {"eV_against_the_top_on_the_structures_mesh": -0.48, "parting_C5–H7_Å": 1.15, "bonded": "C to 1 Ni (×2); C to 2 Ni and 1 Si; H to 1 Ni"}, "top": {"eV_against_the_top_on_the_structures_mesh": 0.0, "parting_C5–H7_Å": 1.8, "bonded": "C to 1 Ni (×2); C to 2 Ni and 1 Si; H to 1 Ni"}, "after": {"eV_against_the_top_on_the_structures_mesh": -0.13, "parting_C5–H7_Å": 2.41, "bonded": "C to 1 Ni (×2); C to 2 Ni and 1 Si; H to 1 Ni and 1 Si"}}, "at_the_top": {"bonds_to_the_slab_Å": {"C1–Ni(s)": [2.02], "C4–Si(s)": [1.91], "C4–Ni(s)": [2.2, 2.27], "C5–Ni(s)": [2.0], "H7–Ni(s)": [1.48]}, "own_bonds_Å": {"C1–H2": 1.1, "C1–H3": 1.09, "C1–C4": 1.44, "C4–C5": 1.45, "C5–H6": 1.09, "C5–H8": 1.1}, "bader_charge_e": -0.88, "bader_charges_e": {"C1": -0.15, "H2": 0.03, "H3": 0.04, "C4": -0.71, "C5": -0.1, "H6": 0.05, "H7": -0.06, "H8": 0.03}, "work_function_eV": {"clean": 4.95, "with_it": 4.53}, "d_band_centre_of_the_bonded_atoms_when_clean_eV": -1.48, "largest_move_of_a_slab_atom_Å": 0.29, "wavenumbers_cm-1": "527i 108 190 212 225 366 397 483 538 723 799 908 943 982 1031 1149 1253 1406 1417 1940 2973 2989 3052 3069", "structure_Å": "C1 0.00 0.00 1.47; H2 0.70 -0.44 2.20; H3 -0.02 1.09 1.48; C4 -1.26 -0.66 1.24; C5 -1.69 -1.83 1.99; H6 -2.75 -1.86 2.25; H7 -1.73 -3.51 1.35; H8 -1.03 -2.15 2.81; Ni(s) 0.17 -0.65 -0.44; Si(s) -2.16 -0.20 -0.38; Ni(s) -1.52 -2.65 0.17"}}, "run_times": ["a search for a fragment's poses with the learned potential PET-MAD (80 atoms): 587 s on 16 vCPUs (Intel Xeon).", "a search for a step's saddles with the learned potential PET-MAD (80 atoms): 880 s on 16 vCPUs (AMD EPYC).", "rev-vdW-DF2 search for a saddle and its ends in our DFT code, with the learned potential PET-MAD choosing the steps, 2 runs (80 atoms): 1,004 to 2,454 s each on 16 vCPUs (Intel Xeon).", "rev-vdW-DF2 relaxation of a slab in our DFT code (72 atoms): 23 s on 16 vCPUs (AMD EPYC).", "rev-vdW-DF2 single point on a slab in our DFT code, with a search for lower electronic states, 3 runs (72 to 80 atoms): 21 to 250 s each on 16 vCPUs (AMD EPYC).", "r²SCAN+rVV10 single point on a slab in our DFT code, with a search for lower electronic states, 2 runs (72 to 80 atoms): 89 to 418 s each on 16 vCPUs (AMD EPYC, Intel Xeon).", "optB88-vdW single point on a slab in our DFT code, with a search for lower electronic states, 2 runs (72 to 80 atoms): 32 to 45 s each on 16 vCPUs (AMD EPYC).", "RPBE single point on a slab in our DFT code, with a search for lower electronic states, 2 runs (72 to 80 atoms): 26 to 31 s each on 16 vCPUs (AMD EPYC).", "searches for saddles and their ends with a learned potential, and not DFT (80 atoms): 20 s on one shared H100.", "rev-vdW-DF2 force constants of an adsorbate by finite differences in our DFT code, 2 runs (80 atoms): 371 to 474 s each on 16 vCPUs (AMD EPYC, Intel Xeon)."]}